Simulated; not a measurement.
{"formula": "HgIrF6", "space_group": "R-3", "property": "band gap", "method": {"name": "HSE06, without phonons or spin–orbit coupling", "program": "The DFT code (and the DFT code for the ground state's spin–orbit coupling)", "known_error": "In our one test on a magnet of a 4d or 5d metal HSE06's gap was about 2 eV wider than the measured one, and in 44 magnetic insulators of 3d metals it missed by 0.7 eV on average."}, "notes": ["Whether the gap is direct is judged in the zone of the magnetic cell, which is twice as large as the crystal's primitive cell and folds its bands.", "HSE06 with spin–orbit coupling isn't set up here for magnets.", "Spin–orbit coupling, which is left out, may change this gap.", "An atomic sphere holds only a third to three quarters of a 4d or 5d ion's spin.", "The remaining notes are on the crystal's structure and ground state.", "The ground state's two gaps alone don't show whether spin–orbit coupling has inverted the bands.", "The magnetic orders were compared without spin–orbit coupling, which is strong on Ir, and can change which is lowest.", "r²SCAN can choose the wrong magnetic order, or give one to a crystal that really has none."], "caution": "The crystal's structure or ground state is in some doubt; see the notes after the results.", "values": {"band_gap_eV": 2.0, "gap_type": "direct", "least_direct_gap_eV": 2.0, "band_gap_with_spin_orbit_eV": null, "sizes_of_the_largest_moments_within_atomic_spheres_μB": {"Ir": 0.55}}, "structure": {"cell": {"a": 5.161, "c": 14.868}, "sites": [["Hg", "3a", 0, 0, 0], ["Ir", "3b", 0, 0, 0.5], ["F", "18f", 0.0258, 0.3151, 0.4229]], "relaxed_in": "r²SCAN", "starting_structure": "a calculated one, made by putting other elements into a structure from the Materials Project or the Crystallography Open Database and relaxing it with the learned potential PET-OMat"}, "ground_state": {"method": "r²SCAN", "program": "The DFT code, and the DFT code for spin–orbit coupling, in r²SCAN's locally collinear form", "energy_above_hull_meV_per_atom": 0, "band_gap_eV": 0.44, "band_gap_with_spin_orbit_eV": 0.68, "magnetic_order": "antiferromagnetic", "kind_of_order_is_decided_in_this_method": false}, "notes_on_the_results": {"notes": ["The remaining notes are on the crystal's structure and ground state.", "The magnetic order is undecided, since the lowest states are too close to rank with confidence.", "The gap depends on the order: in r²SCAN and on the same k-points, another state, with a net moment of 1.0 μB per formula unit, has a gap that is 0.11 eV narrower.", "Spin–orbit coupling takes the ground state's largest spin moment from 0.52 to 0.04 μB.", "The two runs' gaps are 0.68 eV with the coupling and 0.46 eV without it. The gap with the coupling is given as it stands, so its difference from the ground state's own gap includes the change of PAW data.", "With spin–orbit coupling, Ir's spin density can point many ways within each atom, and r²SCAN has no unique form for that. The run with it takes the locally collinear form, which follows the spin's direction at each point. The gap and Ir's spin can depend strongly on that choice, and on the code. The projected form, which is the DFT code's default and takes only the spin along one axis, tends to give narrower gaps, and the multicollinear form wider ones. None is known to be the most accurate."]}, "run_times": {"this_property": ["HSE06 single point with band energies (16 atoms, 36 k-points, bands at 8 k-points, spin-polarised): 2.1 min on 16 vCPUs (Intel Xeon)."]}}